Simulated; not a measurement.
{"formula": "Bi2Ti2O7", "space_group": "Ima2", "property": "spin–orbit splittings at the band edges", "method": {"name": "r²SCAN with spin–orbit coupling", "program": "dft", "known_error": "In our tests on 11 semiconductors with no atom heavier than tellurium, r²SCAN's split-off energies were typically 5% under the measured ones (in Carrier and Wei, arXiv:cond-mat/0403409), while its gaps are usually too narrow, and its spin splittings have had only one test against measurement (Sakano et al., arXiv:1205.3005)."}, "notes": ["The bands, and so the gap, were made self-consistent with spin–orbit coupling, with no atom moved.", "Coordinates of k are in the reciprocal axes of the conventional cell.", "The remaining notes are on the crystal's structure and ground state.", "With spin–orbit coupling a gap in r²SCAN is usually too narrow, so it needn't be nearer the real one than the gap without."], "values": {"r²SCAN_gap_without_the_coupling_eV": 2.95, "r²SCAN_gap_with_the_coupling_eV": 2.75, "valence_top_at": "near k = (0, 0.92, 0)", "conduction_bottom_at": "near k = (0, 0.04, 0)", "valence_spin_splitting_meV": 6, "valence_spin_splitting_coefficient_α_eV_Å": 0.05, "conduction_spin_splitting_meV": 10, "conduction_spin_splitting_coefficient_α_eV_Å": 0.19}, "measured": ["Measured on Bi2Ti2O7 (Fd-3m): band gap 3.0 eV.", "Measured on Bi2Ti2O7 (pyrochlore, Fd-3m): band gap 2.8 eV (approximate)."], "structure": {"cell": {"a": 7.38, "b": 10.235, "c": 7.584}, "sites": [["Bi", "4a", 0, 0, 0], ["Bi", "4b", 0.25, 0.2062, 0.3333], ["Ti", "4a", 0, 0, 0.5672], ["Ti", "4b", 0.25, 0.7384, 0.8], ["O", "4b", 0.25, 0.0677, 0.5544], ["O", "4b", 0.25, 0.1322, 0.0053], ["O", "4b", 0.25, 0.6707, 0.5798], ["O", "8c", 0.0515, 0.6334, 0.891], ["O", "8c", 0.065, 0.6185, 0.2645]], "relaxed_in": "r²SCAN", "starting_structure": "a calculated one from the Alexandria database"}, "ground_state": {"method": "r²SCAN", "program": "dft", "energy_above_hull_meV_per_atom": 18, "magnetic_order": "none"}, "notes_on_the_results": {"notes": ["Without the coupling, neither edge is a threefold level that lies clear of the other bands, so no split-off energy is given.", "Spins at the valence edge: the band's two branches lie 5.6 meV apart. The edge lies 0.051 Å⁻¹ from the zone-boundary point k = (0, 1, 0), where time reversal makes them meet, and 1.1 meV higher than the band there. Near that point they part by 2αk, with a linear coefficient α of 0.05 eV Å along [0 1 0] and next to nothing across it. The spins keep mostly to one axis, along [1 0 0]. Their component along it makes up 100% of their squared length, with each direction of k weighted by its splitting squared. Rashba's pattern makes up 50% of the spins' squared length, with the same weights.", "Spins at the conduction edge: the band's two branches lie 9.7 meV apart. The edge lies 0.026 Å⁻¹ from Γ, where time reversal makes them meet, and under 1 meV lower than the band there. Near Γ they part by 2αk, with a linear coefficient α of 0.19 eV Å along [0 1 0], 0.10 along [1 0 0], and next to nothing at right angles to both. The spins turn the opposite way to k as k goes round the point, in Dresselhaus's pattern. Their component along any one axis makes up at most 78% of their squared length, with each direction of k weighted by its splitting squared. Rashba's pattern makes up 9% of the spins' squared length, with the same weights.", "The remaining notes are on the crystal's structure and ground state.", "The crystal's relaxation began in space group Pna2_1 with 44 atoms in the primitive cell, and ended within 0.03 Å of the higher symmetry of space group Ima2.", "Without spin–orbit coupling, a wide gap in r²SCAN of an oxide of Bi is typically within about 10% of the measured edge of absorption."]}, "run_times": {"this_property": ["r²SCAN+SOC single point with band energies (22 atoms, 3×3×3 k-mesh, with a search for the band edges over many further k-points): 62 s on 16 vCPUs (AMD EPYC)."]}}